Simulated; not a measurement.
{"formula": "AgBO2", "space_group": "I-42d", "property": "infrared spectrum", "method": {"name": "r²SCAN, from the harmonic vibrations at Γ and the Born charges", "program": "dft", "known_error": "In our tests of r²SCAN on 200 measured infrared and Raman lines of 41 crystals, half of the frequencies were within 1.6% and nine in ten within 7%, soft ones worst, but no intensity was compared with a measurement."}, "notes": ["By symmetry, the optical modes are A1 + 3B1, seen in Raman spectra alone; 3B2 + 6E, seen in both Raman and infrared spectra; and 2A2, seen in neither.", "Only a few kinds of bond are examined in naming a mode's motion, so it may also stretch others.", "The lines are at their harmonic, transverse frequencies. Stability away from Γ wasn't calculated. Intensities are areas, averaged over directions and for a mole of the formula as it's written. A relative one has the largest as 100, and is null where symmetry forbids the line. Brackets give the direction of the field that is absorbed. Only the main shares of the kinetic energy are given.", "The remaining notes are on the crystal's structure and ground state.", "r²SCAN puts Cu's and Ag's filled d levels too high, so such a compound's gap is typically 0.8 to 1.5 eV too narrow, and can close."], "caution": "The crystal's structure or ground state is in some doubt; see the notes after the results.", "values": {"infrared_active_lines": 9, "strongest_line_cm-1": 641, "its_intensity_km_per_mol": 1372, "total_intensity_km_per_mol": 4186, "highest_polar_longitudinal_frequency_cm-1": 999, "lines": [{"frequency_cm-1": 108, "symmetry": "E (⊥ c)", "relative_intensity": 0, "raman_active": true, "kinetic_energy": "Ag 88%"}, {"frequency_cm-1": 120, "symmetry": "B1", "relative_intensity": null, "raman_active": true, "kinetic_energy": "Ag 100%"}, {"frequency_cm-1": 158, "symmetry": "B2 (∥ c)", "relative_intensity": 6, "raman_active": true, "kinetic_energy": "O 56%, Ag 28%, B 15%"}, {"frequency_cm-1": 197, "symmetry": "E (⊥ c)", "relative_intensity": 14, "raman_active": true, "kinetic_energy": "O 57%, Ag 28%, B 15%"}, {"frequency_cm-1": 262, "symmetry": "E (⊥ c)", "relative_intensity": 0, "raman_active": true, "kinetic_energy": "O 86%"}, {"frequency_cm-1": 428, "symmetry": "A1", "relative_intensity": null, "raman_active": true, "kinetic_energy": "O 100%"}, {"frequency_cm-1": 444, "symmetry": "A2", "relative_intensity": null, "raman_active": false, "kinetic_energy": "O 100%"}, {"frequency_cm-1": 538, "symmetry": "B1", "relative_intensity": null, "raman_active": true, "kinetic_energy": "O 98%"}, {"frequency_cm-1": 570, "symmetry": "B2 (∥ c)", "relative_intensity": 40, "raman_active": true, "kinetic_energy": "B 50%, O 50%"}, {"frequency_cm-1": 641, "symmetry": "E (⊥ c)", "relative_intensity": 100, "raman_active": true, "kinetic_energy": "B 60%, O 40%"}, {"frequency_cm-1": 731, "symmetry": "B2 (∥ c)", "relative_intensity": 49, "raman_active": true, "kinetic_energy": "O 73%, B 27%", "motion": "stretches B–O"}, {"frequency_cm-1": 738, "symmetry": "E (⊥ c)", "relative_intensity": 46, "raman_active": true, "kinetic_energy": "O 75%, B 25%", "motion": "stretches B–O"}, {"frequency_cm-1": 835, "symmetry": "B1", "relative_intensity": null, "raman_active": true, "kinetic_energy": "B 99%", "motion": "stretches B–O"}, {"frequency_cm-1": 843, "symmetry": "E (⊥ c)", "relative_intensity": 50, "raman_active": true, "kinetic_energy": "B 92%", "motion": "stretches B–O"}, {"frequency_cm-1": 965, "symmetry": "A2", "relative_intensity": null, "raman_active": false, "kinetic_energy": "O 100%", "motion": "stretches B–O"}]}, "structure": {"cell": {"a": 4.671, "c": 6.761}, "sites": [["Ag", "4a", 0, 0, 0], ["B", "4b", 0, 0, 0.5], ["O", "8d", 0.4108, 0.25, 0.125]], "relaxed_in": "r²SCAN", "starting_structure": "a guess, made by putting other elements into a known structure and scaling its cell"}, "ground_state": {"method": "r²SCAN", "program": "dft", "energy_above_hull_meV_per_atom": 133, "magnetic_order": "none"}, "notes_on_the_results": {"notes": ["The Born charges, as means over directions and each element's atoms, are 1.40 for Ag, 2.90 for B and −2.15 for O. A line's dipole needn't follow from the mean Born charges, since their principal values run from −3.08 to −1.65 for O.", "The remaining notes are on the crystal's structure and ground state.", "The crystal's relaxation moved far from the starting structure.", "Another structure of this formula, one from the Materials Project in space group Pbcn, lies 133 meV per atom below the crystal."]}, "run_times": {"this_property": ["r²SCAN DFPT Γ-point phonons, permittivity and Born charges with their ground state (8 atoms, 200 k-points, further k-points of its own for the field's response): 23 s on 16 vCPUs (AMD EPYC)."]}}